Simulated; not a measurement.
{"formula": "BaCaSn2O6", "space_group": "Pmc2_1", "property": "spin–orbit splittings at the band edges", "method": {"name": "r²SCAN with spin–orbit coupling", "program": "dft", "known_error": "In our tests on 11 semiconductors with no atom heavier than tellurium, r²SCAN's split-off energies were typically 5% under the measured ones (in Carrier and Wei, arXiv:cond-mat/0403409), while its gaps are usually too narrow, and its spin splittings have had only one test against measurement (Sakano et al., arXiv:1205.3005)."}, "notes": ["The bands, and so the gap, were made self-consistent with spin–orbit coupling, with no atom moved.", "Coordinates of k are in the reciprocal axes of the conventional cell.", "The remaining notes are on the crystal's structure and ground state.", "The gap of an oxide of Zn, Cd, In or tetravalent Sn in r²SCAN is often half the real one."], "structure": {"cell": {"a": 8.132, "b": 5.713, "c": 5.755}, "sites": [["Ba", "2a", 0, 0.2432, 0], ["Ca", "2b", 0.5, 0.2493, 0.0622], ["Sn", "4c", 0.2585, 0.2491, 0.5194], ["O", "2a", 0, 0.2939, 0.5185], ["O", "2b", 0.5, 0.1643, 0.4864], ["O", "4c", 0.2314, 0.0352, 0.2329], ["O", "4c", 0.2998, 0.4661, 0.8014]], "relaxed_in": "r²SCAN", "starting_structure": "a calculated one from the Open Quantum Materials Database"}, "values": {"r²SCAN_gap_without_the_coupling_eV": 2.43, "r²SCAN_gap_with_the_coupling_eV": 2.43, "valence_top_at": "zone-boundary point k = (0, 0.5, 0.5)", "conduction_bottom_at": "Γ", "valence_spin_splitting_meV": 0, "conduction_spin_splitting_meV": 0, "conduction_spin_splitting_coefficient_α_eV_Å": "under 0.05"}, "ground_state": {"method": "r²SCAN", "program": "dft", "energy_above_hull_meV_per_atom": 47, "magnetic_order": "none"}, "notes_on_the_results": {"notes": ["Without the coupling, neither edge is a threefold level that lies clear of the other bands, so no split-off energy is given.", "Spins at the valence edge: the band's two branches lie within 1 meV of each other. At the zone-boundary point k = (0, 0.5, 0.5) the level is fourfold, or nearly, so no one linear coefficient describes it.", "Spins at the conduction edge: the band's two branches lie within 1 meV of each other. Near Γ they have no splitting that is linear in k, or one with a coefficient under 0.05 eV Å."]}, "run_times": {"this_property": ["r²SCAN+SOC single point with band energies (20 atoms, 36 k-points, with a search for the band edges over many further k-points): 61 s on 16 vCPUs (AMD EPYC)."]}}